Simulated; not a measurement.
{"formula": "CaPt4Si2", "space_group": "P4_2/mnm", "property": "orbital make-up of the electronic states", "method": {"name": "r²SCAN, with Löwdin's projections of the states", "program": "our DFT code", "known_error": "In our tests on 61 crystals, our DFT code and VASP agreed within 0.05 eV on a centre and 1 point on a share nine times in ten, but another choice of orbitals often changes a share by 10 to 60% of itself, and typically moves a centre by 0.1 eV, or by 0.3 for an early metal's d and 0.7 for a metal's p."}, "notes": ["Our DFT code projects the states on free atoms' orbitals, made orthogonal by Löwdin's method, and our own script averages over energy, so counts and shares are approximate.", "A shell's centre is the mean energy of the middle 80% of its filled states, over all its element's atoms, and its marks are the means around their 10% and 90% points. Its count includes its share of the bonds, so a formally empty shell has one too.", "Energies are from the Fermi level, and states are counted down to −12 eV, or −17 for Si 3p. A shell may have gaps between its marks, so its centre is a mean and needn't be a level. Weight in a distant band can pull a mark far out, and the centre too.", "Densities of states are of both spins, and are converged to about 5%, except beside narrow peaks and in dips. Those at the Fermi level are averaged over about 0.1 eV, so beside a steep edge they take in its tail.", "The rest of the states lies in shells that aren't named, such as most elements' outer s, or in no orbital, as between the atoms. Most metals' empty p shells aren't projected on, so their neighbours' counts and shares take in part of that weight.", "The empty d shell of Ca is projected on for the shares, and not for the counts.", "The d shell of Ca is wide enough to take in part of the neighbours' states, so its weight at the Fermi level can be too high.", "These states are calculated without spin–orbit coupling, which would split Pt 5d."], "values": {"filled_shells": {"Pt 5d": {"electrons_per_atom": 9.1, "centre_eV": -4.0, "lower_mark_eV": -6.4, "upper_mark_eV": -1.7}, "Si 3p": {"electrons_per_atom": 2.9, "centre_eV": -4.82, "lower_mark_eV": -7.4, "upper_mark_eV": -1.1}}, "states_at_the_fermi_level_per_eV_per_atom": 0.43, "mean_states_per_eV_per_atom_in_ranges_from_the_fermi_level": {"−1.5 to 0 eV": 0.35, "−0.3 to 0 eV": 0.32, "0 to 0.3 eV": 0.48, "0 to 1.5 eV": 0.37}, "shares_at_the_fermi_level_percent": {"Pt 5d": 46, "Si 3p": 29, "Ca 3d": 9, "the rest": 17}, "states_at_the_fermi_level_per_eV_per_atom_of_its_element": {"Ca 3d": 0.27, "Pt 5d": 0.34, "Si 3p": 0.43}}, "structure": {"cell": {"a": 7.788, "c": 3.782}, "sites": [["Ca", "2a", 0, 0, 0], ["Pt", "8i", 0.18, 0.572, 0], ["Si", "4f", 0.2696, 0.2696, 0]], "relaxed_in": "r²SCAN", "starting_structure": "a calculated one from the Open Quantum Materials Database"}, "ground_state": {"method": "r²SCAN", "program": "our DFT code", "energy_above_hull_meV_per_atom": 50, "magnetic_order": "none"}, "notes_on_the_results": {"notes": ["Within 1.5 eV of the Fermi level the density of states, per eV and atom and averaged over about 0.1 eV, is highest (0.69) at the lower end of that range. Within 1.5 eV of the Fermi level it is lowest (0.26) at +1.30 eV."]}, "run_times": {"this_property": ["Our DFT code, r²SCAN single point with density of states, 2 runs (14 atoms, 225 k-points, 1,377-point k-mesh for the density of states): 21 to 22 s each on 16 vCPUs (AMD EPYC).", "Of these, the runs added for the analysis of the shells (methods run: r²SCAN) used 5.6 vCPU-minutes.", "Of these, the runs added for the analysis of the Fermi level (methods run: r²SCAN) used 5.9 vCPU-minutes.", "A calculation may also rest on runs that weren't added for it."]}}